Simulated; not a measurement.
{"formula": "Fe31Si12", "space_group": "P321", "property": "Bader charges", "method": {"name": "r²SCAN, with Bader's analysis of the density", "program": "our DFT code", "known_error": "In our tests on over 100 crystals, our DFT code's and VASP's mean charges of an element differed by 0.01 e in the median, and by about 0.3 e at most, in perchlorates, where our DFT code's match a calculation with all the electrons."}, "notes": ["Sites are numbered by element in the order of the structure's list, and are given only where an element's atoms differ by 0.05 e or more.", "A Bader charge is not an oxidation state: in a salt it's usually smaller, and in an alloy it also counts how the atoms share the space.", "Our own script averages the atoms' charges, and gives any maximum of the density on a bond between two like atoms of a non-metal or metalloid to those atoms.", "Electrons between the atoms, as in an electride, count as an atom's unless the density has a maximum there.", "The remaining notes are on the crystal's structure and ground state.", "r²SCAN puts the magnetic metals Cr, Fe and Co too low in energy beside many of their compounds, so one that has been made can seem unstable, most of all where that element is among its competing phases.", "r²SCAN can give a metal moments that are too large, or that the real one lacks, and can choose the wrong order."], "structure": {"cell": {"a": 6.846, "c": 12.341}, "sites": [["Fe", "1a", 0, 0, 0], ["Fe", "2c", 0, 0, 0.3981], ["Fe", "2d", "1/3", "2/3", 0.0674], ["Fe", "2d", "1/3", "2/3", 0.5651], ["Fe", "6g", 0.0204, 0.35, 0.1934], ["Fe", "6g", 0.0225, 0.6966, 0.6974], ["Fe", "6g", 0.0309, 0.683, 0.8988], ["Fe", "6g", 0.0444, 0.3918, 0.3982], ["Si", "2c", 0, 0, 0.2025], ["Si", "2d", "1/3", "2/3", 0.2691], ["Si", "2d", "1/3", "2/3", 0.7662], ["Si", "3e", 0.3503, 0, 0], ["Si", "3f", 0.6829, 0, 0.5]], "relaxed_in": "r²SCAN", "starting_structure": "a guess, made by putting other elements into another crystal's structure, and relaxing or resizing it with learned potentials"}, "values": {"mean_charges_e": {"Fe": 0.11, "Si": -0.29}, "charges_of_unlike_sites_e": {"Fe1": -0.01, "Fe2": 0.03, "Fe3": 0.03, "Fe4": 0.04, "Fe5": -0.04, "Fe6": 0.09, "Fe7": 0.27, "Fe8": 0.22, "Si1": -0.2, "Si2": -0.27, "Si3": -0.24, "Si4": -0.31, "Si5": -0.38}, "mean_basin_volumes_Å3": {"Fe": 11.0, "Si": 13.3}}, "ground_state": {"method": "r²SCAN", "program": "our DFT code", "energy_above_hull_meV_per_atom": 62, "magnetic_order": "ferromagnetic"}, "run_times": {"this_property": ["Our DFT code, r²SCAN single point with Bader charges (43 atoms, 256 k-points, spin-polarised): 9.3 min on 16 vCPUs (Intel Xeon)."]}}